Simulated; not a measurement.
{"material": "amorphous SiO₂/largely crystalline HfO₂ with an oxide layer of 75% Dy and 25% Sn", "family": "dipole layers between amorphous silica and largely crystalline hafnia", "design": {"dopant": "Dy", "codopant": "Sn", "share": 25}, "added_cations_1e14_per_cm2": {"Dy": 5.44, "Sn": 1.81}, "method": "Learned potentials made this structure. NEP89 quenched the two films, and PET-MAD relaxed them, and then, with every mass set to 25 u, melted the middle of the stack at 5000 K, held it at 3200 K for 4.5 ps, cooled it to 1400 K in 9 ps and then to 100 K, and relaxed it. r²SCAN in our DFT code at 500 eV (PAW, Γ point, dipole correction) then relaxed it for up to 12 steps, towards 0.12 eV/Å. Atoms tagged 0 stayed where the potentials put them, and those tagged 2 moved as one body. The undoped stacks' and crystalline oxides' values were calculated beforehand in our DFT code, with the same PAW files. A threshold shift is the vacuum step of a blank, which is the same stack with a layer of HfO₂, less this stack's. The learned potential is poor for open 4f shells, so it melted Y in place of Dy, and only the DFT relaxation tells the two apart. There Dy is trivalent, with its 4f electrons held in the core, so their levels are left out of the gap.", "check_against_measurements": "This method missed its check: for six elements, differences between mean shifts were 0.32 V off, where 0.25 was allowed and predicting no change gives 0.44. That supports a large change's direction, and not its size. The other quantities are unchecked. Measured with Dy alone, in other stacks: about −0.25 V from a 1 nm cap, of which an unknown share reached the interface (Van Elshocht et al., Journal of Vacuum Science and Technology B 27, 209, 2009). No measured shift was compared for Sn.", "limits": "There is no silicon channel, gate metal or fixed charge, and the layer was put at the interface by hand. The potentials have no explicit long-range electrostatics. PET-MAD's energies favour large dipoles more than r²SCAN's do, so it probably exaggerates differences between layers. The slab's free faces can set its gap. The melt's height is fixed by an assumed volume for each oxide, which the added thickness mostly repeats.", "note": "This is one small glass. Its step scatters from glass to glass by 0.6 to 1.2 V, depending on the layer, so only the mean of many is a prediction. A state's shares are as our DFT code divides it among the atoms, and another division would give other shares.", "caution": "Some of these results are doubtful; see the notes after them.", "zero_of_the_shifts": "The blank only adds HfO₂ to HfO₂, which should shift nothing, yet its vacuum step lies 0.26 ± 0.05 V from that of the stack with no layer, for an unknown cause. So the zero of these shifts is unsure by about that much, and those from the blank were mostly more negative than the measured ones. This layer's mean shift is negative from the blank and positive from the stack with no layer, so the calculation doesn't show which way it moves a threshold.", "threshold_shift_of_all_cells_V": {"mean": -0.245, "standard_error": 0.073, "cells": 123, "mean_from_the_stack_with_no_layer": 0.01}, "r2SCAN": {"vacuum_step_hafnia_less_silica_eV": -1.101, "slab_gap_eV": 3.769, "highest_filled_state_shares": {"Si": 0.0, "O": 0.95, "Hf": 0.05, "Dy": 0.0, "Sn": 0.0}, "lowest_empty_state_shares": {"Si": 0.02, "O": 0.61, "Hf": 0.1, "Dy": 0.03, "Sn": 0.24}, "threshold_shift_V": -0.752, "largest_force_left_eV_per_angstrom": 0.166, "dopants": {"Dy": {"effective_coordination_number": 5.37, "oxygen_bond_angstrom": 2.268, "share_of_its_oxygens_on_Si": 0.19, "share_of_its_oxygens_on_Hf": 0.84}, "Sn": {"effective_coordination_number": 4.31, "oxygen_bond_angstrom": 1.981, "share_of_its_oxygens_on_Si": 0.22, "share_of_its_oxygens_on_Hf": 0.56}}, "Si_O_Si_bridges": 44, "oxygens_on_one_Si": 8, "O_O_bonds": 0}, "structure_from_the_learned_potentials": {"cell_angstrom": [10.5, 10.5, 29.0], "elements": "Si Si Si O O O O O Si O O O O O O O O O Si O Si O O O Si O O O O O Si O Si O O Si Si O Si Si Si O O O Si O O O Si O O Si O Si Si O O O O O O O O Si O O O Si Si O Si Si Hf O O Hf Hf O Hf O O O O O O Hf O Hf O Hf Hf O O Hf Hf O O O O Hf O O Hf O O O O Hf Hf Hf O Hf O O O O O Hf O O O O O Hf O Hf Hf O Hf O O O Hf O Hf O O O O O Hf O O O Dy Dy Dy O Dy O Sn O O O O Sn O O O Dy O O Dy O O", "tags": "101000110010010110110100101010110101100011110110011011010001100101011000122122212221121222221212122211121121112211112121112121221111222221211121111111111111111111111", "positions_angstrom": [[6.339, 7.228, 10.768], [5.356, 6.507, 5.765], [5.555, 1.582, 9.124], [4.18, 5.397, 5.604], [1.628, 4.806, 5.532], [1.114, 8.47, 7.699], [5.069, 2.39, 10.498], [4.557, 1.788, 13.097], [8.049, 5.33, 5.977], [6.78, 2.412, 8.43], [0.753, 4.862, 12.533], [6.089, 2.103, 5.913], [2.906, 4.525, 7.828], [5.247, 9.939, 12.265], [0.042, 10.028, 5.9], [7.648, 3.294, 10.747], [5.467, 6.549, 11.974], [6.75, 5.894, 5.172], [2.902, 5.596, 9.04], [7.185, 8.558, 11.254], [1.043, 8.726, 6.107], [5.365, 7.997, 9.729], [2.514, 9.02, 5.548], [9.442, 9.755, 8.233], [0.346, 0.951, 9.602], [4.476, 9.098, 7.451], [2.661, 10.475, 12.439], [7.927, 3.803, 6.485], [0.03, 10.48, 12.903], [8.487, 1.21, 6.682], [8.055, 4.871, 10.524], [1.212, 1.554, 10.902], [0.017, 8.71, 8.857], [6.98, 5.98, 9.954], [3.513, 2.834, 5.891], [4.095, 0.186, 13.119], [8.457, 1.991, 11.272], [0.571, 7.324, 5.446], [4.574, 1.642, 6.264], [4.758, 7.742, 8.285], [5.09, 2.951, 12.025], [9.35, 1.448, 10.049], [6.055, 0.156, 9.766], [6.362, 3.412, 12.961], [0.358, 5.767, 5.886], [8.538, 5.536, 11.858], [0.674, 9.837, 9.869], [5.62, 6.753, 7.348], [9.351, 6.058, 8.411], [1.572, 5.613, 9.996], [9.15, 4.784, 9.354], [4.083, 9.208, 5.87], [4.149, 5.298, 10.046], [1.32, 6.081, 11.563], [9.804, 0.37, 7.104], [9.703, 7.394, 9.268], [4.896, 7.964, 5.146], [0.142, 5.61, 7.506], [4.504, 1.344, 7.869], [7.553, 0.669, 11.811], [2.841, 6.425, 12.131], [0.369, 1.413, 7.809], [4.37, 0.25, 5.447], [4.15, 5.651, 11.631], [9.456, 5.36, 5.15], [0.484, 7.407, 11.751], [3.315, 7.041, 8.452], [1.311, 0.952, 12.468], [6.489, 10.044, 11.214], [8.207, 6.273, 7.297], [3.06, 4.377, 6.205], [7.349, 2.369, 6.894], [4.688, 9.406, 16.368], [9.97, 5.232, 23.798], [6.474, 8.039, 23.853], [8.298, 0.366, 19.624], [1.224, 9.19, 23.422], [9.972, 10.482, 23.799], [8.221, 3.94, 23.427], [10.152, 3.97, 15.193], [1.222, 7.72, 22.032], [1.22, 5.196, 21.84], [2.971, 5.233, 23.794], [1.274, 0.447, 18.214], [7.976, 1.756, 18.047], [2.972, 1.357, 22.324], [9.696, 1.318, 15.652], [8.224, 9.189, 23.427], [6.469, 2.79, 23.854], [6.471, 1.353, 22.329], [1.222, 3.94, 23.422], [8.22, 2.469, 22.04], [6.454, 6.617, 20.182], [2.973, 6.606, 22.324], [8.914, 3.076, 16.653], [4.73, 10.446, 21.841], [6.228, 8.272, 16.118], [2.973, 8.043, 23.849], [4.727, 5.197, 21.842], [4.722, 3.94, 23.424], [2.916, 1.083, 20.229], [3.094, 6.152, 20.207], [1.381, 9.659, 19.723], [8.223, 7.719, 22.038], [3.208, 8.272, 16.71], [4.876, 2.811, 16.438], [8.221, 5.193, 21.844], [1.328, 7.648, 16.71], [3.402, 4.344, 16.975], [8.805, 0.675, 14.017], [4.725, 7.721, 22.036], [9.97, 1.354, 22.326], [4.814, 5.513, 17.722], [8.619, 9.238, 14.358], [4.847, 0.148, 17.937], [6.872, 9.238, 19.359], [8.221, 10.444, 21.844], [5.034, 5.322, 19.673], [6.471, 5.23, 23.801], [8.922, 4.466, 17.948], [0.87, 9.238, 15.552], [1.095, 7.845, 18.743], [1.22, 10.446, 21.84], [5.88, 2.516, 14.788], [9.975, 8.042, 23.85], [4.982, 9.892, 19.841], [4.726, 9.19, 23.424], [1.22, 2.469, 22.032], [1.914, 2.334, 18.99], [6.494, 3.912, 19.668], [6.352, 1.09, 20.214], [9.735, 1.654, 20.237], [6.473, 6.604, 22.328], [4.723, 2.471, 22.034], [9.971, 6.605, 22.325], [6.472, 10.48, 23.802], [2.973, 10.483, 23.792], [6.938, 0.927, 14.786], [2.97, 2.792, 23.848], [9.215, 7.692, 17.214], [1.284, 5.817, 19.483], [3.266, 8.979, 19.816], [9.972, 2.792, 23.851], [9.676, 9.412, 19.69], [1.327, 0.892, 15.823], [8.823, 3.901, 19.982], [0.006, 8.2, 13.644], [3.676, 3.447, 18.936], [8.554, 4.528, 13.655], [4.064, 10.39, 14.72], [1.32, 4.696, 14.428], [1.843, 5.647, 17.493], [0.724, 3.857, 19.453], [1.051, 6.635, 14.937], [4.074, 4.166, 12.257], [8.06, 7.829, 15.664], [3.144, 4.493, 14.996], [9.087, 2.364, 12.725], [1.536, 1.925, 13.75], [8.391, 7.601, 19.284], [9.884, 6.232, 20.21], [7.436, 3.612, 15.451], [5.714, 2.337, 18.466], [8.747, 6.573, 14.371], [1.996, 2.688, 16.998]]}, "structure_after_r2SCAN": {"cell_angstrom": [10.5, 10.5, 29.0], "elements": "Si Si Si O O O O O Si O O O O O O O O O Si O Si O O O Si O O O O O Si O Si O O Si Si O Si Si Si O O O Si O O O Si O O Si O Si Si O O O O O O O O Si O O O Si Si O Si Si Hf O O Hf Hf O Hf O O O O O O Hf O Hf O Hf Hf O O Hf Hf O O O O Hf O O Hf O O O O Hf Hf Hf O Hf O O O O O Hf O O O O O Hf O Hf Hf O Hf O O O Hf O Hf O O O O O Hf O O O Dy Dy Dy O Dy O Sn O O O O Sn O O O Dy O O Dy O O", "tags": "101000110010010110110100101010110101100011110110011011010001100101011000122122212221121222221212122211121121112211112121112121221111222221211121111111111111111111111", "positions_angstrom": [[6.401, 7.208, 10.73], [5.356, 6.507, 5.765], [5.569, 1.563, 9.115], [4.18, 5.397, 5.604], [1.628, 4.806, 5.532], [1.114, 8.47, 7.699], [5.101, 2.366, 10.485], [4.825, 1.77, 13.093], [8.049, 5.33, 5.977], [6.78, 2.412, 8.43], [0.884, 4.789, 12.472], [6.089, 2.103, 5.913], [2.906, 4.525, 7.828], [5.402, 9.876, 12.254], [0.042, 10.028, 5.9], [7.728, 3.246, 10.693], [5.534, 6.536, 11.945], [6.75, 5.894, 5.172], [2.963, 5.579, 9.024], [7.282, 8.529, 11.152], [1.043, 8.726, 6.107], [5.385, 7.972, 9.722], [2.514, 9.02, 5.548], [9.442, 9.755, 8.233], [0.41, 0.96, 9.532], [4.476, 9.098, 7.451], [2.912, 10.644, 12.213], [7.927, 3.803, 6.485], [0.451, 10.598, 12.936], [8.487, 1.21, 6.682], [8.089, 4.835, 10.529], [1.346, 1.626, 10.731], [0.017, 8.71, 8.857], [7.024, 5.944, 9.933], [3.513, 2.834, 5.891], [4.275, 0.221, 13.035], [8.536, 1.955, 11.221], [0.571, 7.324, 5.446], [4.574, 1.642, 6.264], [4.758, 7.742, 8.285], [5.195, 2.965, 11.998], [9.43, 1.426, 10.007], [6.08, 0.129, 9.724], [6.477, 3.498, 12.833], [0.358, 5.767, 5.886], [8.557, 5.489, 11.87], [0.705, 9.845, 9.843], [5.62, 6.753, 7.348], [9.351, 6.058, 8.411], [1.632, 5.519, 9.947], [9.196, 4.787, 9.364], [4.083, 9.208, 5.87], [4.245, 5.291, 9.985], [1.403, 6.018, 11.482], [9.804, 0.37, 7.104], [9.696, 7.399, 9.258], [4.896, 7.964, 5.146], [0.142, 5.61, 7.506], [4.504, 1.344, 7.869], [7.654, 0.634, 11.717], [2.92, 6.391, 12.045], [0.369, 1.413, 7.809], [4.37, 0.25, 5.447], [4.243, 5.626, 11.571], [9.456, 5.36, 5.15], [0.572, 7.342, 11.648], [3.315, 7.041, 8.452], [1.578, 1.12, 12.297], [6.593, 10.016, 11.148], [8.207, 6.273, 7.297], [3.06, 4.377, 6.205], [7.349, 2.369, 6.894], [5.193, 9.41, 16.047], [10.598, 4.928, 23.582], [7.101, 7.735, 23.637], [8.932, 0.072, 19.436], [1.852, 8.886, 23.206], [10.6, 10.178, 23.583], [8.849, 3.635, 23.211], [10.777, 3.857, 15.164], [1.85, 7.416, 21.816], [1.848, 4.892, 21.624], [3.599, 4.928, 23.577], [1.869, 0.148, 17.992], [8.627, 1.667, 17.96], [3.6, 1.052, 22.107], [10.184, 1.173, 15.575], [8.852, 8.885, 23.21], [7.097, 2.485, 23.638], [7.099, 1.049, 22.113], [1.849, 3.636, 23.205], [8.847, 2.164, 21.824], [7.032, 6.347, 19.978], [3.601, 6.302, 22.107], [9.513, 3.027, 16.527], [5.358, 10.141, 21.625], [6.57, 8.209, 15.49], [3.601, 7.738, 23.633], [5.355, 4.892, 21.626], [5.35, 3.636, 23.208], [3.537, 0.777, 20.002], [3.688, 5.875, 19.989], [1.968, 9.341, 19.505], [8.85, 7.415, 21.821], [3.926, 8.084, 16.509], [5.467, 2.575, 16.309], [8.849, 4.889, 21.627], [2.143, 7.311, 16.472], [3.983, 4.039, 16.806], [9.183, 0.62, 13.984], [5.352, 7.416, 21.819], [10.598, 1.05, 22.11], [5.428, 5.202, 17.512], [9.123, 9.176, 14.213], [5.47, -0.071, 17.73], [7.467, 8.983, 19.19], [8.849, 10.14, 21.628], [5.616, 5.058, 19.47], [7.099, 4.926, 23.584], [9.365, 4.424, 17.81], [1.416, 8.941, 15.496], [1.682, 7.549, 18.458], [1.848, 10.141, 21.623], [6.386, 2.502, 14.619], [10.603, 7.737, 23.634], [5.568, 9.623, 19.618], [5.353, 8.886, 23.208], [1.848, 2.165, 21.816], [2.486, 2.04, 18.818], [7.071, 3.647, 19.538], [6.982, 0.811, 20.01], [10.412, 1.335, 20.026], [7.101, 6.299, 22.111], [5.35, 2.166, 21.818], [10.599, 6.301, 22.109], [7.1, 10.176, 23.586], [3.601, 10.178, 23.576], [7.242, 0.777, 14.646], [3.598, 2.488, 23.631], [9.371, 7.655, 17.103], [1.869, 5.533, 19.276], [3.86, 8.685, 19.59], [10.6, 2.487, 23.635], [10.294, 9.112, 19.518], [1.8, 0.589, 15.738], [9.382, 3.598, 19.775], [0.502, 8.061, 13.639], [4.242, 3.162, 18.773], [9.247, 4.524, 13.557], [4.07, 10.363, 14.613], [1.934, 4.319, 14.156], [2.469, 5.353, 17.3], [1.261, 3.579, 19.175], [1.736, 6.346, 14.706], [4.098, 4.13, 12.179], [8.436, 7.775, 15.46], [3.744, 4.206, 14.835], [9.255, 2.294, 12.644], [1.887, 2.233, 13.452], [8.931, 7.284, 19.143], [10.518, 5.97, 20.018], [8.066, 3.438, 15.218], [6.339, 2.085, 18.313], [9.396, 6.541, 14.319], [2.591, 2.372, 16.828]]}, "notes_on_the_results": {"known_limit": "Where our DFT code holds a lanthanide's 4f shell in the core, it uses pslibrary's PAW files with an added f projector. That projector was set by agreement with VASP, so a repeat in VASP isn't wholly independent. "}, "run_times": ["melt and quench of 2 cells with the learned potential PET-MAD, 64 runs (165 atoms): 2,145 to 5,283 s each on 4 vCPUs (AMD EPYC, Intel Xeon).", "r²SCAN relaxation in our DFT code, 126 runs (165 atoms): 118 to 1,327 s each on 16 vCPUs (AMD EPYC, Intel Xeon).", "HSE06 single point in our DFT code, 4 runs (165 atoms): 868 to 1,175 s each on 16 vCPUs (AMD EPYC, Intel Xeon)."]}